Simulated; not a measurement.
{"formula": "BaCu2HfSe4", "space_group": "I222", "property": "relaxed structure and formation energy", "method": {"name": "r²SCAN+rVV10", "program": "dft"}, "notes": ["A learned potential took the relaxation's first steps, and DFT finished it. No distortion of lower symmetry was looked for, except any that an order of spins or orbitals brings, so the crystal may be unstable against one.", "The values with spin–orbit coupling rest on a further run, with no atom moved. All the others leave it out.", "The hull is built from a list of measured and predicted phases of these elements, in the same method. Most of those were relaxed by a learned potential and then loosely by DFT, which in a few left the potential's cell as it was.", "In our tests the cohesive energies of 22 transition metals missed by 0.4 eV per atom on average, and a compound carries its elements' errors in proportion.", "The formation energy is relative to bcc Ba, fcc Cu, hcp Hf and trigonal Se.", "Our list of phases has no other structure of this formula, so none was compared.", "r²SCAN+rVV10 puts Cu's and Ag's filled d levels too high, so such a compound's gap is typically 0.6 to 1.1 eV too narrow, and can close."], "values": {"formation_energy_eV_per_atom": -1.144, "energy_above_hull_meV_per_atom": 127, "cohesive_energy_eV_per_atom": 4.64, "band_gap_eV": 1.38, "gap_is_direct": false, "least_direct_gap_eV": 1.55, "density_g_per_cm3": 5.97, "volume_Å3_per_atom": 26.38, "magnetic_order": "none", "formation_energy_with_spin_orbit_eV_per_atom": -1.143, "band_gap_with_spin_orbit_eV": 1.33, "least_direct_gap_with_spin_orbit_eV": 1.5, "dimensions_of_bonding": 3, "is_polar": false, "nearest_neighbours_Å": {"Cu–Se": 2.3, "Hf–Se": 2.52, "Ba–Se": 3.37}, "neighbours": {"Ba": "8 Se (4 at 3.37 and 4 at 3.42 Å)", "Cu": "4 Se (2 at 2.30 and 2 at 3.20 Å) and 1 Cu at 2.45 Å [CuSe₄, all to one side, with angles of 79, 94, 123 and 166°; 2 more Se at 3.56 Å]", "Hf": "4 Se at 2.52 Å [HfSe₄ tetrahedron]", "Se": "2 Cu at 2.30 and 3.20 Å, 1 Hf at 2.52 Å and 2 Ba at 3.37 and 3.42 Å"}, "shortest_distances_of_other_pairs_Å": {"Cu–Hf": 3.42}, "lowest_mixture_of_other_formulas": [{"formula": "BaHfSe3", "space_group": "Pnma", "share_of_atoms": 0.625, "formation_energy_eV_per_atom": -1.942, "structure_is_from": "our own calculations"}, {"formula": "Cu3Se2", "space_group": "P-42_1m", "share_of_atoms": 0.312, "formation_energy_eV_per_atom": -0.182, "structure_is_from": "the Materials Project"}, {"formula": "Cu", "share_of_atoms": 0.062}], "energy_above_that_mixture_meV_per_atom": 127}, "structure": {"cell": {"a": 6.388, "b": 7.748, "c": 8.528}, "sites": [["Ba", "2a", 0, 0, 0], ["Cu", "4j", 0, 0.5, 0.1436], ["Hf", "2c", 0, 0, 0.5], ["Se", "8k", 0.222, 0.186, 0.3231]], "relaxed_in": "r²SCAN+rVV10", "before_relaxation": {"source": "a calculated one from the Alexandria database", "space_group": "I222", "cell": {"a": 6.414, "b": 7.95, "c": 8.693}, "sites": [["Ba", "2a", 0, 0, 0], ["Cu", "4j", 0, 0.5, 0.1429], ["Hf", "2c", 0, 0, 0.5], ["Se", "8k", 0.221, 0.1834, 0.3244]]}}, "notes_on_the_results": {"notes": ["Through its 8 Se, Ba shares edges with 8 Cu and 2 Hf, and corners with 8 Ba and 4 Hf. Through its 4 Se, Cu shares edges with 4 Ba, and corners with 4 Cu (Cu–Se–Cu 151°) and 4 Hf. Through its 4 Se, Hf shares edges with 2 Ba, and corners with 4 Ba and 8 Cu.", "No moments survive from a start with parallel spins.", "The band gap is indirect, from the zone-boundary point k = (0, 0, 1) to a point near k = (0.71, 0, 0). At their nearest, the two edges' k-points lie 0.28 Å⁻¹ apart. The least direct gap lies at a point near k = (0.75, 0, 0). Here k is in the reciprocal axes of the conventional cell."], "on_the_method": {"known_error": "On compounds with a large volume per atom in our tests, it missed measured formation enthalpies by 0.06 eV per atom and volumes by 1.7% on average. Its competing phases and elements may have used any of our builds. Put on one zero, their energies agreed within 0.13 meV per atom in nine of ten, but about one magnetic run in fifty ended in another state."}}, "run_times": {"relaxation_and_ground_state": ["The learned potential PET-MAD, first guess at the structure, which DFT may not use (8 atoms): 10 s on 4 vCPUs (Intel Xeon).", "r²SCAN+rVV10 single point, 3 runs (8 atoms): from 8 s (3×3×3 k-mesh) to 17 s (192 k-points) on 4 vCPUs (AMD EPYC), summing to 40 s.", "r²SCAN+rVV10 relaxation (8 atoms, 45 k-points, 5 steps): 18 s on 4 vCPUs (AMD EPYC).", "r²SCAN+rVV10 single point with band energies, 2 runs (8 atoms, 45 k-points): 17 s (bands at 26 k-points) and 24 s (bands at 52 k-points) on 4 vCPUs (AMD EPYC).", "r²SCAN+rVV10+SOC single point with band energies (8 atoms, 3×3×3 k-mesh, bands at 11 k-points): 12 s on 16 vCPUs (AMD EPYC).", "Together these used 10 vCPU-minutes."]}}